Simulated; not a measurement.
{"formula": "FrNiInF6", "space_group": "Imma", "property": "magnetic ground state among collinear orders", "method": {"name": "r²SCAN+U (U = 2.4 eV on Ni)", "program": "dft", "known_error": "On oxides and halides with a U in our tests, it told rightly whether a magnet has a net moment or is an antiferromagnet in 158 of 184, missed measured ordered moments by 0.3 μB on average, and gave an order to 10 of 11 that really have none."}, "notes": ["The moments are spins alone, and a site's is that within a sphere whose radius is about 0.4 of its atom's shortest bond.", "The values with spin–orbit coupling rest on a further run, with no atom moved and the spins started along c. All the others leave it out.", "Nearly all the compounds of Fr from which the hull is built are copies of like elements' compounds, so a missing competing phase is likelier than usual.", "In our tests on five chlorides and bromides, the gap in r²SCAN with a U was up to 1.5 eV too narrow. We have tested no fluoride, whose gap may be several eV too narrow."], "caution": "Some of these results are doubtful; see the notes after them.", "structure": {"cell": {"a": 7.466, "b": 7.745, "c": 10.658}, "sites": [["Fr", "4e", 0, 0.25, 0.601], ["Ni", "4c", 0.25, 0.25, 0.25], ["In", "4a", 0, 0, 0], ["F", "4e", 0, 0.25, 0.3081], ["F", "4e", 0, 0.25, 0.9203], ["F", "16j", 0.2034, 0.0628, 0.1219]], "relaxed_in": "r²SCAN+U (U = 2.4 eV on Ni)", "starting_structure": "a guess, made by putting other elements into another crystal's structure, with its cell estimated from like compounds, by learned potentials and a fit to DFT's volumes"}, "values": {"magnetic_order": "antiferromagnetic", "kind_of_order_is_decided_in_this_method": true, "net_moment_μB_per_formula_unit": 0.0, "site_moments_μB": {"Ni": [1.74, -1.74]}, "with_spin_orbit": {"sizes_of_spin_moments_μB": {"Ni": 1.74}}, "without_it_on_the_same_k_points": {"sizes_of_spin_moments_μB": {"Ni": 1.74}}, "list_of_orders": [{"order": "the ground state's order (spins opposed in all of the Ni–Ni pairs at 3.73 Å and all at 6.59 Å)", "energy_meV_per_magnetic_atom": -13.8}, {"order": "spins opposed in all of the Ni–Ni pairs at 3.73 Å and half at 6.59 Å", "energy_meV_per_magnetic_atom": -13.4}, {"order": "spins opposed in all of the Ni–Ni pairs at 3.73 Å and none at 6.59 Å", "energy_meV_per_magnetic_atom": -13.1}, {"order": "spins opposed in half of the Ni–Ni pairs at 3.73 Å and half at 6.59 Å", "energy_meV_per_magnetic_atom": -6.9}, {"order": "parallel spins", "energy_meV_per_magnetic_atom": 0}]}, "ground_state": {"method": "r²SCAN+U", "program": "dft", "energy_above_hull_meV_per_atom": 0}, "notes_on_the_results": {"notes": ["By their coarse meshes of k-points, the list's energies can be several meV off.", "Spins are opposed in all of the Ni–Ni pairs at 3.73 Å. The spins form alternating (101) layers, 3.1 Å apart. The pairs that F bridges at over 140° are Ni–F–Ni at 3.73 Å (143°), all opposed.", "This is the lowest state found from eight collinear starts. The list's distances and energies, per Ni, are from rougher runs with fewer k-points, on the structure relaxed from parallel spins. With the full k-points, and relaxed only where that promised a gain, this state lies 13.8 meV per Ni below parallel spins. Relaxing this order promised next to no gain, so its structure is the one to which the parallel start relaxed. The list leaves out further states, from −0.8 up."]}}